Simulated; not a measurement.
{"formula": "Na3Y2US6", "space_group": "C2/m", "property": "relaxed structure and formation energy", "method": {"name": "r²SCAN", "program": "dft", "known_error": "On compounds of Pa to Cm in our tests, with or without rVV10, it missed over 50 measured formation enthalpies by 0.07 to 0.08 eV per atom and 147 volumes by 2.2% on average. Its competing phases and elements may have used any of our builds. Put on one zero, their energies agreed within 0.13 meV per atom in nine of ten, but about one magnetic run in fifty ended in another state."}, "notes": ["A learned potential took the relaxation's first steps, and DFT finished it. No distortion of lower symmetry was looked for, except any that an order of spins or orbitals brings, so the crystal may be unstable against one.", "The values with spin–orbit coupling rest on a further run, with no atom moved and the spins started along c. All the others leave it out. With Pa to Cm we haven't tested the coupling's effect on the formation energy against measurement, and it can differ much between functionals and between programs.", "The hull is built from a list of measured and predicted phases of these elements, in the same method. Most of those were relaxed by a learned potential and then loosely by DFT, which in a few left the potential's cell as it was.", "In our tests the cohesive energies of 22 transition metals missed by 0.4 eV per atom on average, and a compound carries its elements' errors in proportion.", "In our tests the cohesive energies of Th to Cm missed by up to 1 eV per atom.", "A label such as Na1 counts that element's sites, in the structure's order.", "The formation energy is relative to bcc Na, hcp Y (ferromagnetic in r²SCAN, unlike the real metal; the moments lower that metal by about 40 meV per Y atom), α-U and orthorhombic S₈.", "Our list of phases has no other structure of this formula, so none was compared.", "A partly filled 5f shell has several states in r²SCAN, and a calculation can end in one that is up to 0.1 eV per atom above the lowest, with another gap and another ranking of the magnetic orders.", "The moments on uranium are the spins alone, without the orbital moment, which opposes the spin and is usually as large or larger. The real moments on uranium, and their order, may be quite different, or they may vanish.", "Uranium has no stable isotope, so this crystal is radioactive.", "Its gap is called direct or indirect in the zone of the magnetic cell, which is twice as large as the crystal's primitive cell and folds its bands. r²SCAN puts the filled 5f levels of uranium too high and the empty ones too low, so the real gap may be much wider than r²SCAN's.", "With spin–orbit coupling a gap in r²SCAN is usually too narrow, so it needn't be nearer the real one than the gap without.", "r²SCAN can choose the wrong magnetic order, or give one to a crystal that really has none."], "values": {"formation_energy_eV_per_atom": -2.009, "energy_above_hull_meV_per_atom": 8, "cohesive_energy_eV_per_atom": 4.9, "band_gap_eV": 0.39, "gap_is_direct": true, "least_direct_gap_eV": 0.39, "density_g_per_cm3": 4.04, "volume_Å3_per_atom": 23.21, "magnetic_order": "antiferromagnetic", "kind_of_order_is_decided_in_this_method": true, "net_moment_μB_per_formula_unit": 0.0, "formation_energy_with_spin_orbit_eV_per_atom": -2.0, "band_gap_with_spin_orbit_eV": 0.28, "dimensions_of_bonding": 3, "is_polar": false, "nearest_neighbours_Å": {"Y–S": 2.76, "U–S": 2.82, "Na–S": 2.89}, "neighbours": {"Na1": "6 S (2 at 2.89 and 4 at 2.95 Å) [NaS₆ octahedron, angles 86 to 94°]", "Na2": "6 S (2 at 2.89 and 4 at 2.95 Å) [NaS₆ octahedron, angles 86 to 94°]", "Y": "6 S at 2.76 Å [YS₆ octahedron]", "U": "6 S at 2.82 Å [US₆ octahedron, angles 87 to 93°]", "S1": "2 Y at 2.76 Å, 1 U at 2.82 Å and 3 Na (1 at 2.89 and 2 at 2.95 Å)", "S2": "2 Y at 2.76 Å, 1 U at 2.82 Å and 3 Na (1 at 2.89 and 2 at 2.95 Å)"}, "lowest_mixture_of_other_formulas": [{"formula": "NaYS2", "space_group": "R-3m", "share_of_atoms": 0.667, "formation_energy_eV_per_atom": -2.146, "structure_is_from": "the Materials Project"}, {"formula": "NaUS2", "space_group": "R-3m", "share_of_atoms": 0.333, "formation_energy_eV_per_atom": -1.759, "structure_is_from": "our own calculations"}], "energy_above_that_mixture_meV_per_atom": 8}, "structure": {"cell": {"a": 6.962, "b": 12.059, "c": 7.028, "beta": 109.28}, "sites": [["Na", "2a", 0, 0, 0], ["Na", "4g", 0, 0.3329, 0], ["Y", "4h", 0, 0.1667, 0.5], ["U", "2d", 0, 0.5, 0.5], ["S", "4i", 0.2368, 0, 0.7312], ["S", "8j", 0.2469, 0.3299, 0.7302]], "relaxed_in": "r²SCAN", "before_relaxation": {"source": "a calculated one from the Alexandria database", "space_group": "C2/m", "cell": {"a": 6.926, "b": 11.982, "c": 7.084, "beta": 109}, "sites": [["Na", "2a", 0, 0, 0], ["Na", "4g", 0, 0.3322, 0], ["Y", "4h", 0, 0.1666, 0.5], ["U", "2d", 0, 0.5, 0.5], ["S", "4i", 0.2426, 0, 0.7285], ["S", "8j", 0.2432, 0.3331, 0.7286]]}}, "notes_on_the_results": {"notes": ["Through its 6 S, each Na shares edges with 6 Na, 4 Y and 2 U, and corners with 4 Y and 2 U. Through its 6 S, Y shares edges with 6 Na, 3 Y and 3 U, and corners with 6 Na. Through its 6 S, U shares edges with 6 Na and 6 Y, and corners with 6 Na.", "Spin–orbit coupling changes the gap by at most a third, and on average narrows the direct gaps by under a third of the least one, so the bands are taken not to be inverted by it."]}, "run_times": {"relaxation_and_ground_state": ["The learned potential PET-OMat, first guess at the structure, which DFT may not use (12 atoms): 13 s on 4 vCPUs (Intel Xeon).", "r²SCAN single point, 5 runs (spin-polarised): from 28 s (12 atoms, 36 k-points, light settings) to 2.4 min (24 atoms, 18 k-points, light settings) on 4 vCPUs (Intel Xeon), summing to 5.3 min.", "r²SCAN single point, 5 runs (spin-polarised): from 19 s (24 atoms, 20 k-points, light settings) to 98 s (12 atoms, 192 k-points) on 16 vCPUs (Intel Xeon), summing to 5.2 min.", "r²SCAN relaxation (12 atoms, 160 k-points, spin-polarised, 7 steps): 6.6 min on 16 vCPUs (Intel Xeon).", "r²SCAN single point (12 atoms, 36 k-points, light settings): 9 s on 4 vCPUs (Intel Xeon).", "r²SCAN single point, 3 runs (24 atoms, spin-polarised): from 32 s (18 k-points, light settings) to 3.0 min (90 k-points) on 16 vCPUs (Intel Xeon), summing to 4.0 min.", "r²SCAN single point with band energies, 4 runs (24 atoms, spin-polarised): from 53 s (24 k-points, bands at 10 k-points) to 2.7 min (90 k-points, bands at 66 k-points) on 16 vCPUs (Intel Xeon), summing to 7.8 min.", "r²SCAN+SOC single point with band energies, 2 runs (24 atoms, 24 k-points): 2.6 min (bands at 10 k-points) and 3.1 min (with a search for the band edges over many further k-points) on 16 vCPUs (Intel Xeon).", "Together these used 8.2 vCPU-hours."]}}